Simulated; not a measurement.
{"formula": "Sr3PbO", "space_group": "Pm-3m", "property": "Seebeck coefficient against doping and temperature", "of": {"carriers": "holes"}, "method": {"name": "Boltzmann equation at a constant relaxation time, on HSE06's bands with spin–orbit coupling, as our own script fitted them to its levels and r²SCAN's", "program": "The DFT code and BoltzTraP2 26.3.1", "known_error": "In our tests on five undoped semimetals at 300 K, it had the wrong sign in two, and missed the measured coefficients by 8 to 79 μV/K, while it gave another, Fe₂VAl, a false gap of about 1 eV. In later tests with the DFT code on ScAs and WSi₂, whose bands overlap by over 1 eV, it had the right signs, and missed their small coefficients by up to 7 μV/K. In our tests on 16 doped crystals with gaps under 1 eV in r²SCAN, it missed 66 measured coefficients by 20 μV/K in the median, and nine in ten by under 70."}, "notes": ["BoltzTraP2 interpolated the bands from 91 k-points that symmetry leaves distinct, and misses further points near the edges by about 1 meV.", "The undoped values hang on the gap, and the coefficient above all on the assumption that electrons and holes have the same relaxation time.", "Each mass is that of one parabolic band with as many holes and the same conductivity or Seebeck coefficient. Those are of the holes alone, and count the undoped crystal's own among them.", "While one sign of carrier conducts, the coefficient depends on how the relaxation time changes with energy, and not on its length. The second set of values has scattering in proportion to the density of states, which in doped crystals missed measurements by more, nearly always falling short, and sometimes had the wrong sign.", "Doping only moves the Fermi level in the static crystal's bands, which is crude at 10²¹ per cm³. Phonon drag and polarons are left out, and whether the crystal can be so doped or so heated isn't calculated."], "caution": "Some of these results are doubtful; see the notes after them.", "structure": {"cell": {"a": 5.14}, "sites": [["Sr", "3c", 0, 0.5, 0.5], ["Pb", "1a", 0, 0, 0], ["O", "1b", 0.5, 0.5, 0.5]], "relaxed_in": "r²SCAN+rVV10", "starting_structure": "a measured one from the Crystallography Open Database"}, "values": {"net_doping_per_cm3": [1e+18, 1e+19, 1e+20, 1e+21], "seebeck_coefficient_microvolt_per_K": {"300 K": [92, 127, 36, null], "600 K": [53, 105, 71, null], "900 K": [46, 71, 99, null]}, "seebeck_coefficient_with_scattering_by_density_of_states_microvolt_per_K": {"300 K": [31, 50, 7, null], "600 K": [55, 65, 21, null], "900 K": [62, 64, 35, null]}, "conductivity_over_relaxation_time_1e18_per_ohm_m_s": {"300 K": [0.97, 2.9, 17, null], "600 K": [3.1, 3.9, 16, null], "900 K": [5.9, 6.3, 15, null]}, "undoped_seebeck_coefficient_microvolt_per_K": {"300 K": 38, "600 K": 44, "900 K": 43}, "undoped_seebeck_coefficient_with_scattering_by_density_of_states_microvolt_per_K": {"300 K": 16, "600 K": 54, "900 K": 62}, "undoped_conductivity_over_relaxation_time_1e18_per_ohm_m_s": {"300 K": 0.88, "600 K": 3.1, "900 K": 5.9}, "undoped_carriers_of_each_sign_per_cm3": {"300 K": 1.4e+18, "600 K": 8.4e+18, "900 K": 2.1e+19}, "fermi_level_below_the_valence_band_top_eV": {"300 K": [0.0, 0.06, 0.25, null], "600 K": [0.01, 0.04, 0.24, null], "900 K": [0.02, 0.04, 0.21, null]}, "conductivity_mass_in_electron_masses": {"300 K": [0.077, 0.099, 0.17, null], "600 K": [0.12, 0.12, 0.18, null], "900 K": [0.15, 0.15, 0.19, null]}, "seebeck_mass_in_electron_masses": {"300 K": [0.21, 0.24, 0.26, null], "600 K": [0.25, 0.25, 0.27, null], "900 K": [0.26, 0.27, 0.28, null]}, "highest_power_factor_over_relaxation_time_1e10_W_per_m_K2_s": {"300 K": 4.8, "600 K": 9.5, "900 K": 15}, "doping_at_that_power_factor_per_cm3": {"300 K": 1e+19, "600 K": 5e+19, "900 K": 1e+20}, "seebeck_coefficient_at_that_power_factor_microvolt_per_K": {"300 K": 117, "600 K": 103, "900 K": 96}, "with_a_coefficient_of_at_least_100_microvolt_per_K": {"highest_power_factor_over_relaxation_time_1e10_W_per_m_K2_s": {"900 K": 15}, "doping_at_that_power_factor_per_cm3": {"900 K": 9e+19}, "seebeck_coefficient_at_that_power_factor_microvolt_per_K": {"900 K": 101}}, "gap_of_these_bands_eV": 0.02}, "ground_state": {"method": "r²SCAN+rVV10", "program": "dft", "energy_above_hull_meV_per_atom": 0, "magnetic_order": "none"}, "notes_on_the_results": {"notes": ["The bands are r²SCAN's, corrected by a fit to HSE06's own levels at 56 k-points. Near the edges the fit misses a point that is left out of it by about 4 meV, on average.", "The bands have a gap of 0.02 eV, against a gap of 0.02 eV in r²SCAN with spin–orbit coupling. A narrow gap or an overlap can change much with the method, and these results with it.", "Within 0.3 eV of their top, the valence bands have maxima at a point near k = (0.1, 0, 0) (6 valleys) and at Γ (one valley, 0.08 eV lower). Here k is in the reciprocal axes of the conventional cell. Valleys with a barrier of under 15 meV between them count as one.", "If the real crystal has a gap, even HSE06 may leave it too narrow or closed, since the structure was relaxed without one, which can move the bonds that set it.", "The undoped crystal's own electrons and holes change the coefficient by 10 μV/K or more up to 10¹⁸ per cm³ at 300 K, up to 10¹⁹ at 600 K and up to 10¹⁹ at 900 K, and the second set's often at heavier doping and lower temperature too. Those values hang on the gap, and on giving electrons and holes the same relaxation time.", "A null Seebeck coefficient at one doping is where the Fermi level would lie over 0.5 eV beyond the gap, which wasn't calculated.", "The highest power factor is sought among the dopings of 10¹⁷ to 10²¹ per cm³ that give the coefficient the carriers' own sign, and leave the Fermi level within 0.5 eV of the gap. At 900 K its coefficient is under 100 μV/K in size, so the carriers' own conduction of heat would leave a poor thermoelectric.", "The remaining notes are on the crystal's structure and ground state.", "The ground state's bands, in r²SCAN+rVV10, touch or overlap only slightly, and that functional can close a real gap."]}, "run_times": {"this_property": ["r²SCAN single point, 2 runs (5 atoms): 4 s (5×5×5 k-mesh) and 6 s (686 k-points) on 4 vCPUs.", "r²SCAN single point with band energies, 3 runs (5 atoms, 500 k-points): from 4 s (bands at 2 k-points) to 11 s (bands at 204 k-points) on 4 vCPUs (AMD EPYC), summing to 21 s.", "r²SCAN+SOC single point with band energies, 3 runs (5 atoms, 500 k-points): from 7 s (bands at 20 k-points) to 8 s (bands at 35 k-points) on 16 vCPUs (AMD EPYC), summing to 23 s.", "r²SCAN+SOC single point with band energies, 3 runs (5 atoms, 500 k-points): from 10 s (bands at 4 k-points) to 12 s (bands at 18 k-points) on 4 vCPUs, summing to 33 s.", "Gaussian-process model of a hybrid's correction to the bands, 3 runs: 1 to 2 s each on 4 vCPUs (AMD EPYC), summing to 4 s.", "HSE06+SOC single point with band energies, 2 runs (5 atoms, 54 k-points, light settings): 33 s (bands at 28 k-points) and 41 s (bands at 20 k-points) on 16 vCPUs (AMD EPYC).", "BoltzTraP2, band interpolation and Boltzmann transport (5 atoms, 8 bands, 91 irreducible k-points): 5 s on 4 vCPUs (AMD EPYC).", "BoltzTraP2, band interpolation and search for valleys (5 atoms, 8 bands, 91 irreducible k-points): 5 s on 4 vCPUs (AMD EPYC).", "Together these used 31 vCPU-minutes."]}}